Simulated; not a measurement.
{"formula": "ZnBeTe2", "space_group": "Pmn2_1", "property": "second-order optical susceptibility", "method": {"name": "r²SCAN perturbation theory to third order, for the electrons at low frequency with the ions held, on the structure from r²SCAN+rVV10", "program": "The DFT code, with our own scripts for the figures over directions", "known_error": "In our tests on 17 crystals with gaps over 1.5 eV in r²SCAN, a main entry was typically 15% from the one measured with infrared light and at worst 3 times it, in NaNO₂, and small entries were far rougher."}, "notes": ["The response has local fields but no excitons, and keeps r²SCAN's own gap, which is about 2.3 eV on its k-mesh, though a mesh can miss the band edges.", "d is half of χ⁽²⁾, in Voigt's notation with x, y and z along a, b and c. Symmetry, and Kleinman's at low frequency, gives the entries that aren't listed, and all change sign in the inverted crystal.", "A powder's d is Kurtz and Perry's root mean square over orientations, which ignores phase matching. The largest d is a size, without its sign.", "Miller's ratio is the powder's d over the cube of the mean linear susceptibility.", "A direction in square brackets is a lattice vector's.", "The values leave out spin–orbit coupling.", "The remaining notes are on the crystal's structure and ground state.", "The gap in r²SCAN+rVV10 is typically 20 to 30% too narrow, by our tests.", "With spin–orbit coupling a gap in r²SCAN+rVV10 is usually too narrow, so it needn't be nearer the real one than the gap without."], "values": {"powder_d_pm_per_V": 21.2, "largest_d_with_pump_and_harmonic_polarised_alike_pm_per_V": 30.0, "light_polarised_for_that_d": "along [011]", "d_pm_per_V": {"d32": 26.0, "d31": -24.0, "d33": -0.48}, "refractive_indices_for_light_polarised": {"along a": 2.702, "along b": 2.737, "along c": 2.708}, "miller_ratio_pm_per_V": 0.082}, "structure": {"cell": {"a": 4.134, "b": 8.298, "c": 5.859}, "sites": [["Zn", "2a", 0, 0.1342, 0], ["Be", "2a", 0, 0.6169, 0.0014], ["Te", "2a", 0, 0.3887, 0.2672], ["Te", "2a", 0, 0.8625, 0.229]], "relaxed_in": "r²SCAN+rVV10", "starting_structure": "a calculated one from the Alexandria database"}, "ground_state": {"method": "r²SCAN+rVV10", "program": "dft", "energy_above_hull_meV_per_atom": 13, "magnetic_order": "none"}, "run_times": {"this_property": ["r²SCAN DFPT Raman tensors and χ⁽²⁾ with their ground state (8 atoms, 72 k-points, 528-point k-mesh for the density and further k-points of its own for the field's response): 4.6 min on 16 vCPUs (AMD EPYC)."]}}